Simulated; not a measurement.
{"formula": "InGa5Al", "space_group": "P4/mmm", "property": "plasma frequency and Fermi velocity", "method": {"name": "r²SCAN", "program": "The DFT code and BoltzTraP2 26.3.1", "known_error": "In our tests on 28 metals, its plasma frequencies missed the measured ones by 13% in the median and were mostly too high, most of all in the magnets Fe and FeSn, at 1.7 and 2.6 times the measured."}, "notes": ["BoltzTraP2 interpolated the bands from 918 irreducible k-points. The sums over the Fermi surface are at 300 K, without spin–orbit coupling. The plasma frequency is Drude's, unscreened. All electrons are taken to have one mean free path λ, which isn't calculated. Correlations that make electrons heavier are left out."], "values": {"plasma_frequency_eV": 8.82, "rms_fermi_velocity_1e5_m_per_s": 13.0, "resistivity_times_mean_free_path_1e-16_ohm_m2": 8.71, "lowest_plasma_frequency_eV": 7.83, "highest_plasma_frequency_eV": 9.27, "resistivity_times_mean_free_path_along_best_axis_1e-16_ohm_m2": 7.97, "resistivity_times_mean_free_path_along_worst_axis_1e-16_ohm_m2": 10.7}, "structure": {"cell": {"a": 4.046, "c": 8.357}, "sites": [["In", "1a", 0, 0, 0], ["Ga", "1b", 0, 0, 0.5], ["Ga", "4i", 0, 0.5, 0.2577], ["Al", "1d", 0.5, 0.5, 0.5]], "relaxed_in": "r²SCAN", "starting_structure": "a calculated one from the Alexandria database"}, "ground_state": {"method": "r²SCAN", "program": "dft", "energy_above_hull_meV_per_atom": 104, "magnetic_order": "none"}, "notes_on_the_results": {"notes": ["The plasma frequency is 9.27 eV in the ab plane and 7.83 along c, with a root mean square of 8.82. On their own k-mesh, these sums have 0.34 states per eV and atom at the Fermi level.", "The resistivity times λ is 7.97 × 10⁻¹⁶ Ω m² in the ab plane and 10.7 along c, with a harmonic mean of 8.71."]}, "run_times": {"this_property": ["r²SCAN single point with band energies, 2 runs (7 atoms, 300 k-points): 8 s (bands at 147 k-points) and 11 s (bands at 65 k-points) on 4 vCPUs (Intel Xeon).", "r²SCAN single point with band energies, 5 runs (7 atoms, 300 k-points): from 5 s (bands at 320 k-points) to 8 s (bands at 918 k-points) on 16 vCPUs (AMD EPYC), summing to 34 s.", "BoltzTraP2, band interpolation and Boltzmann transport, 4 runs (7 atoms): from 13 s (8 bands, 147 irreducible k-points) to 18 s (8 bands, 360 irreducible k-points) on 4 vCPUs (AMD EPYC), summing to 65 s.", "Together these used 15 vCPU-minutes."]}}